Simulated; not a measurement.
{"formula": "C12H20CoN10O6", "space_group": "P-1", "property": "relaxed structure and formation energy", "method": {"name": "r²SCAN+rVV10", "program": "dft", "known_error": "On molecular and organic crystals with hydrogen in our tests, none with a Hubbard U, it put 14 formation energies 0.1 eV per atom below their measured enthalpies, and made volumes 5% too small, on average. Its competing phases and elements may have used any of our builds. Put on one zero, their energies agreed within 0.13 meV per atom in nine of ten, but about one magnetic run in fifty ended in another state."}, "notes": ["The hull is built from a list of measured and predicted phases of these elements, in the same method. Most of those were relaxed by a learned potential and then loosely by DFT, which in a few left the potential's cell as it was.", "In our tests the cohesive energies of 22 transition metals missed by 0.4 eV per atom on average, and a compound carries its elements' errors in proportion.", "The formation energy leaves out zero-point energy, which matters with so much hydrogen.", "The cohesive energy is relative to free atoms, and not to free molecules.", "An organic compound can lie far above the hull and still keep, since its bonds change only over high barriers.", "The groups are judged by their atoms' distances, and leave out bonds to metals.", "A label such as C1 counts that element's sites, in the structure's order.", "The formation energy is relative to ferromagnetic fcc Co (lower in r²SCAN+rVV10 than its usual form), graphite, O₂ molecules, N₂ molecules and H₂ molecules.", "Our list of phases has no other structure of this formula, so none was compared.", "Without a U, the gap in r²SCAN+rVV10 of a compound with moments on an open d shell can be several times too narrow.", "r²SCAN+rVV10 can choose the wrong magnetic order, or give one to a crystal that really has none."], "caution": "Some of these results are doubtful; see the notes after them.", "values": {"formation_energy_eV_per_atom": -0.324, "energy_above_hull_meV_per_atom": 195, "cohesive_energy_eV_per_atom": 4.59, "band_gap_eV": 1.69, "gap_is_direct": false, "least_direct_gap_eV": 1.71, "density_g_per_cm3": 1.69, "volume_Å3_per_atom": 9.22, "magnetic_order": "ferromagnetic", "kind_of_order_is_decided_in_this_method": false, "net_moment_μB_per_formula_unit": 3.0, "covalent_groups_of_non_metals_per_formula_unit": {"C6H4N5": 2, "H2O": 6}, "dimensions_of_bonding": 0, "is_polar": false, "nearest_neighbours_Å": {"O–H": 0.98, "C–H": 1.08, "N–N": 1.31, "C–N": 1.34, "C–C": 1.38, "Co–O": 2.06}, "neighbours": {"Co": "4 O (2 at 2.06 and 2 at 2.11 Å) and 2 N at 2.11 Å [CoO₄N₂ octahedron, angles 86 to 94°]", "C1 and C2": "1 H at 1.08 Å, 1 N at 1.34 Å and 1 C at 1.38 Å (N–C–C 123°)", "C3 and C4": "1 H at 1.08 Å and 2 C at 1.38 to 1.40 Å (C–C–C 119°)", "C5": "3 C (2 at 1.40 and 1 at 1.46 Å)", "C6": "2 N at 1.34 Å and 1 C at 1.46 Å", "O1 and O2": "2 H at 0.98 to 0.99 Å (104 to 110° apart) and 1 Co at 2.06 to 2.11 Å", "O3": "2 H at 0.99 and 1.00 Å (106° apart)", "N1": "2 C at 1.34 Å (118° apart) and 1 Co at 2.11 Å", "N2 and N4": "1 N at 1.33 Å and 1 C at 1.34 Å (N–N–C 105°)", "N3 and N5": "2 N at 1.31 to 1.33 Å (109 to 110° apart)", "H1, H2, H4 and H6": "1 C at 1.08 Å", "H3, H5 and H9": "1 O at 0.98 to 0.99 Å, facing 1 N at 1.79 to 1.92 Å (O–H···N 163 to 179°)", "H7 and H8": "1 O at 0.99 Å, facing 1 O at 1.68 to 1.70 Å (O–H···O 169 to 173°)", "H10": "1 O at 1.00 Å, facing 1 N at 1.73 Å (O–H···N 172°)"}, "lowest_mixture_of_other_formulas": [{"formula": "NH4CH2O2N", "space_group": "Ibam", "share_of_atoms": 0.561, "formation_energy_eV_per_atom": -0.731, "structure_is_from": "the Materials Project"}, {"formula": "C3H6N6", "space_group": "P2_1/c", "share_of_atoms": 0.255, "formation_energy_eV_per_atom": -0.23}, {"formula": "C", "share_of_atoms": 0.143}, {"formula": "Co3O4", "space_group": "Fd-3m", "share_of_atoms": 0.036, "formation_energy_eV_per_atom": -1.409, "structure_is_from": "the Materials Project"}, {"formula": "Co", "share_of_atoms": 0.005}], "energy_above_that_mixture_meV_per_atom": 195}, "structure": {"cell": {"a": 6.975, "b": 7.695, "c": 8.555, "alpha": 92.51, "beta": 89.36, "gamma": 100.13}, "sites": [["Co", "1a", 0, 0, 0], ["C", "2i", 0.134, 0.1115, 0.6752], ["C", "2i", 0.1595, 0.3458, 0.8533], ["C", "2i", 0.1842, 0.2219, 0.5527], ["C", "2i", 0.2109, 0.4658, 0.7382], ["C", "2i", 0.2212, 0.4044, 0.583], ["C", "2i", 0.2666, 0.5288, 0.4589], ["O", "2i", 0.171, 0.1579, 0.1643], ["O", "2i", 0.2134, 0.8384, 0.9725], ["O", "2i", 0.4831, 0.9046, 0.7473], ["N", "2i", 0.1184, 0.1708, 0.8237], ["N", "2i", 0.2421, 0.4906, 0.3052], ["N", "2i", 0.2976, 0.6432, 0.2366], ["N", "2i", 0.3357, 0.7013, 0.4849], ["N", "2i", 0.3537, 0.7682, 0.3442], ["H", "2i", 0.1036, 0.9695, 0.6551], ["H", "2i", 0.1468, 0.3911, 0.9741], ["H", "2i", 0.1773, 0.2823, 0.2017], ["H", "2i", 0.1945, 0.1659, 0.4354], ["H", "2i", 0.2511, 0.7648, 0.0535], ["H", "2i", 0.235, 0.6054, 0.7697], ["H", "2i", 0.3009, 0.1315, 0.1888], ["H", "2i", 0.3231, 0.8707, 0.8996], ["H", "2i", 0.4318, 0.8321, 0.6532], ["H", "2i", 0.4681, 0.9747, 0.2897]], "relaxed_in": "r²SCAN+rVV10", "before_relaxation": {"source": "a measured one from the Crystallography Open Database", "space_group": "P-1", "cell": {"a": 7.209, "b": 7.8, "c": 8.67, "alpha": 91.41, "beta": 90.48, "gamma": 100.95}, "sites": [["Co", "1a", 0, 0, 0], ["C", "2i", 0.1294, 0.1165, 0.6763], ["C", "2i", 0.1643, 0.3449, 0.847], ["C", "2i", 0.1804, 0.2252, 0.5555], ["C", "2i", 0.2152, 0.4634, 0.7323], ["C", "2i", 0.2205, 0.4052, 0.5815], ["C", "2i", 0.2667, 0.529, 0.4559], ["O", "2i", 0.1737, 0.1584, 0.1614], ["O", "2i", 0.2102, 0.8451, 0.9722], ["O", "2i", 0.4782, 0.9012, 0.7465], ["N", "2i", 0.1165, 0.1733, 0.8211], ["N", "2i", 0.2393, 0.489, 0.3058], ["N", "2i", 0.296, 0.6406, 0.2347], ["N", "2i", 0.3383, 0.698, 0.4794], ["N", "2i", 0.3541, 0.764, 0.338], ["H", "2i", 0.1025, 0.9966, 0.6559], ["H", "2i", 0.1634, 0.3873, 0.9481], ["H", "2i", 0.17, 0.261, 0.197], ["H", "2i", 0.188, 0.1787, 0.4565], ["H", "2i", 0.236, 0.776, 0.04], ["H", "2i", 0.2458, 0.5823, 0.7567], ["H", "2i", 0.282, 0.129, 0.17], ["H", "2i", 0.294, 0.872, 0.904], ["H", "2i", 0.434, 0.838, 0.668], ["H", "2i", 0.482, 0.9918, 0.272]]}}, "measured": ["Measured at 294 K: a = 7.209 Å, b = 7.800 Å, c = 8.670 Å, α = 91.41°, β = 90.48° and γ = 100.95° (Zhu and Zhou, Acta Crystallographica E, 2008; COD 2219779). The relaxed volume is 5.6% smaller. In the measured cell, the relaxed fractional coordinates put every atom but H within 0.07 Å of its measured place, and every H within 0.26 Å. A measured place of H is often rough, above all where it was found with X-rays, which hardly see H and put it too near the atom that it is bonded to."], "notes_on_the_results": {"notes": ["DFT reaches this structure both by itself and after a learned potential has taken the relaxation's first steps. No distortion of lower symmetry was looked for, except any that an order of spins or orbitals brings, so the crystal may be unstable against one.", "Another state ties with parallel spins, which are shown by convention.", "The lowest orders that were compared lie within 1 meV per magnetic atom of each other, so in this method the crystal would order only below about 10 K, if at all, unless other pairs of spins couple more strongly.", "Its volume ends 6% smaller than in the measured structure from which it began. The calculation leaves out thermal and zero-point expansion.", "The strongest bonds, judged by their lengths, form separate CoC₁₂O₄N₁₀H₁₆ and H₂O groups, and the shortest contact between those is O–H at 1.68 Å. Between atoms other than H it is O–O at 2.67 Å.", "The magnetic order is undecided, since the lowest states are too close to rank with confidence.", "The band gap is indirect, from the zone-boundary point k = (0, 0.5, −0.5) to the zone-boundary point k = (0.5, 0, 0). Both edges of the gap belong to the minority spin. The least direct gap within one spin lies at Γ. Here k is in the reciprocal axes of the conventional cell."]}, "run_times": {"relaxation_and_ground_state": ["The learned potential PET-OMat, first guess at the structure, which DFT may not use (49 atoms): 21 s on 4 vCPUs (AMD EPYC).", "r²SCAN+rVV10 single point, 19 runs: from 8 s (49 atoms, 18 k-points, light settings) to 55 s (49 atoms, 96 k-points, spin-polarised) on 16 vCPUs, summing to 5.7 min.", "r²SCAN+rVV10 relaxation, 8 runs (spin-polarised): from 19 s (49 atoms, 24 k-points, 2 steps) to 2.2 min (98 atoms, 48 k-points, 2 steps) on 16 vCPUs, summing to 8.2 min.", "r²SCAN+rVV10 single point with band energies, 2 runs (49 atoms, 96 k-points, spin-polarised): 71 s (bands at 92 k-points) and 77 s (bands at 65 k-points) on 16 vCPUs (AMD EPYC).", "Together these used 4.4 vCPU-hours."]}}